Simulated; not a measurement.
{"material": "amorphous SiO₂/largely crystalline HfO₂ with an oxide layer of 75% Ta and 25% Sc", "family": "dipole layers between amorphous silica and largely crystalline hafnia", "design": {"dopant": "Sc", "codopant": "Ta", "share": 75}, "added_cations_1e14_per_cm2": {"Sc": 1.81, "Ta": 5.44}, "method": "Learned potentials made this structure. NEP89 quenched the two films, and PET-MAD relaxed them, and then, with every mass set to 25 u, melted the middle of the stack at 5000 K, held it at 3200 K for 4.5 ps, cooled it to 1400 K in 9 ps and then to 100 K, and relaxed it. r²SCAN at 500 eV (PAW, Γ point, dipole correction) then relaxed it for up to 12 steps, towards 0.12 eV/Å. Atoms tagged 0 stayed where the potentials put them, and those tagged 2 moved as one body. The undoped stacks' and crystalline oxides' values were calculated beforehand in the DFT code, with the same PAW files. A threshold shift is the vacuum step of a blank, which is the same stack with a layer of HfO₂, less this stack's.", "check_against_measurements": "This method missed its check: for six elements, differences between mean shifts were 0.32 V off, where 0.25 was allowed and predicting no change gives 0.44. That supports a large change's direction, and not its size. The other quantities are unchecked. Measured with Sc alone, in other stacks: −0.05 V for a whole film of its oxide, with fixed charge taken out (Adachi et al., ECS Transactions 11(4), 157, 2007).", "limits": "There is no silicon channel, gate metal or fixed charge, and the layer was put at the interface by hand. The potentials have no explicit long-range electrostatics. PET-MAD's energies favour large dipoles more than r²SCAN's do, so it probably exaggerates differences between layers. The slab's free faces can set its gap. The melt's height is fixed by an assumed volume for each oxide, which the added thickness mostly repeats.", "note": "This is one small glass. Its step scatters from glass to glass by 0.6 to 1.2 V, depending on the layer, so only the mean of many is a prediction. A state's shares are as the DFT code divides it among the atoms, and another division would give other shares.", "zero_of_the_shifts": "The blank only adds HfO₂ to HfO₂, which should shift nothing, yet its vacuum step lies 0.26 ± 0.05 V from that of the stack with no layer, for an unknown cause. So the zero of these shifts is unsure by about that much, and those from the blank were mostly more negative than the measured ones. This layer's mean shift is negative from the blank and positive from the stack with no layer, so the calculation doesn't show which way it moves a threshold.", "threshold_shift_of_all_cells_V": {"mean": -0.075, "standard_error": 0.071, "cells": 124, "mean_from_the_stack_with_no_layer": 0.193}, "r2SCAN": {"vacuum_step_hafnia_less_silica_eV": -1.154, "slab_gap_eV": 3.318, "highest_filled_state_shares": {"Si": 0.0, "O": 0.95, "Hf": 0.05, "Ta": 0.0, "Sc": 0.0}, "lowest_empty_state_shares": {"Si": 0.02, "O": 0.36, "Hf": 0.01, "Ta": 0.61, "Sc": 0.0}, "threshold_shift_V": -0.219, "largest_force_left_eV_per_angstrom": 0.45, "dopants": {"Sc": {"effective_coordination_number": 4.52, "oxygen_bond_angstrom": 2.055, "share_of_its_oxygens_on_Si": 0.1, "share_of_its_oxygens_on_Hf": 0.9}, "Ta": {"effective_coordination_number": 4.74, "oxygen_bond_angstrom": 1.927, "share_of_its_oxygens_on_Si": 0.32, "share_of_its_oxygens_on_Hf": 0.56}}, "Si_O_Si_bridges": 43, "oxygens_on_one_Si": 10, "O_O_bonds": 0}, "structure_from_the_learned_potentials": {"cell_angstrom": [10.5, 10.5, 29.0], "elements": "Si Si Si O Si O Si O O O O Si Si Si Si O O Si O Si Si O O Si O Si O O Si O O Si O Si O Si Si O Si Si Si O O O O O O O O Si O O O O Si O O O O O O O O O O O O O O O O O O Hf Hf O O O O O O O O O Hf O O O O O O O O Hf O O O Hf O Hf O O Hf O Hf Hf Hf O O O Hf O O Hf Hf O O Hf O O Hf Hf O O O Hf Hf O O Hf Hf O Hf O O O O Hf Hf O O Hf O O O Ta Ta O O O O O O O O Ta Sc Ta O O Ta O O Ta Sc O O O O O", "tags": "10111100011101110101110110100110100001000111000001010100100100000101011121111211211122212221211122121122112222222211222211212111121121211212122111111111111111111111111111", "positions_angstrom": [[3.323, 5.41, 11.011], [4.583, 10.281, 5.97], [5.48, 7.49, 11.014], [0.572, 0.308, 11.108], [4.57, 10.358, 12.153], [8.531, 3.727, 9.876], [7.96, 3.932, 8.356], [3.571, 0.845, 5.212], [2.392, 4.998, 7.474], [0.495, 2.644, 10.159], [5.768, 7.011, 9.481], [8.895, 5.738, 14.002], [2.43, 1.911, 5.729], [2.128, 9.345, 13.672], [4.857, 2.726, 10.449], [3.014, 10.032, 12.463], [4.439, 0.126, 7.573], [1.54, 1.498, 10.684], [9.932, 1.533, 7.228], [8.427, 7.569, 11.65], [9.384, 2.443, 10.395], [4.512, 6.324, 11.672], [4.771, 2.489, 8.751], [0.082, 9.328, 11.445], [3.686, 3.879, 10.57], [3.667, 1.329, 8.375], [2.947, 6.296, 9.707], [2.744, 3.464, 5.301], [8.448, 7.494, 6.527], [2.724, 7.994, 14.312], [2.009, 10.407, 14.915], [3.612, 7.319, 6.257], [3.75, 5.708, 15.66], [7.721, 10.218, 5.789], [0.664, 5.128, 5.608], [2.115, 6.365, 8.306], [6.062, 6.389, 7.996], [2.286, 3.379, 15.203], [2.249, 4.91, 5.849], [8.604, 1.15, 8.082], [9.87, 1.815, 5.625], [2.716, 1.014, 9.677], [0.407, 8.471, 10.083], [8.86, 6.871, 10.234], [9.361, 3.34, 5.287], [0.924, 1.578, 5.16], [7.606, 2.42, 7.897], [9.434, 7.773, 7.805], [8.337, 8.736, 5.487], [10.05, 7.365, 9.238], [4.711, 6.505, 7.136], [2.205, 2.106, 12.054], [7.852, 10.403, 7.401], [9.026, 2.128, 11.911], [9.651, 4.77, 6.031], [9.295, 4.494, 7.604], [0.603, 6.234, 8.835], [6.132, 10.405, 5.443], [3.072, 6.178, 5.201], [9.126, 6.878, 12.914], [4.128, 8.732, 5.671], [7.008, 7.414, 7.221], [8.808, 6.131, 5.697], [6.715, 4.896, 7.985], [2.352, 7.602, 7.267], [5.038, 9.05, 11.234], [8.712, 0.802, 5.045], [0.773, 8.934, 12.849], [2.51, 1.845, 7.356], [8.937, 1.06, 9.631], [7.972, 6.135, 15.291], [2.196, 5.1, 12.2], [8.665, 1.712, 23.881], [0.554, 5.563, 18.57], [4.59, 0.12, 19.389], [9.781, 5.262, 20.298], [9.709, 7.074, 18.483], [8.634, 3.463, 21.927], [8.274, 2.076, 18.392], [5.218, 10.491, 13.656], [0.98, 8.698, 23.955], [4.679, 8.773, 20.31], [6.043, 4.389, 15.076], [4.634, 5.117, 20.25], [4.789, 5.2, 22.411], [8.668, 8.705, 23.891], [8.632, 10.452, 21.935], [4.004, 7.174, 17.915], [5.909, 3.454, 22.115], [3.419, 1.705, 23.893], [8.637, 6.962, 21.926], [4.971, 2.015, 20.248], [0.664, 6.957, 22.126], [2.632, 3.513, 19.849], [7.447, 4.457, 19.818], [7.162, 6.169, 17.881], [3.42, 8.696, 23.881], [7.378, 6.954, 23.507], [0.737, 3.515, 19.165], [10.045, 5.209, 22.412], [9.306, 4.508, 17.585], [7.548, 8.375, 19.916], [7.373, 3.458, 23.507], [3.385, 6.934, 21.933], [3.453, 7.21, 19.76], [8.162, 6.55, 19.662], [10.045, 8.704, 22.424], [3.379, 10.457, 21.936], [3.38, 3.445, 21.927], [3.418, 5.192, 23.887], [10.045, 1.706, 22.419], [0.978, 1.706, 23.95], [0.975, 5.206, 23.945], [7.376, 10.456, 23.515], [1.267, 10.481, 20.031], [4.193, 3.574, 13.419], [0.657, 3.456, 22.129], [2.129, 10.452, 23.525], [6.229, 8.702, 23.939], [0.658, 10.453, 22.141], [8.277, 10.162, 19.699], [4.27, 3.83, 16.138], [6.224, 5.205, 23.936], [0.231, 1.901, 16.553], [8.665, 5.213, 23.878], [9.233, 3.268, 19.658], [5.69, 3.684, 19.369], [2.532, 1.497, 19.883], [4.799, 1.251, 11.25], [2.128, 6.948, 23.518], [0.289, 3.838, 15.892], [10.114, 9.19, 20.17], [4.788, 1.706, 22.417], [2.117, 5.615, 19.796], [6.226, 1.711, 23.94], [9.034, 9.955, 17.764], [4.688, 8.794, 15.86], [4.796, 8.7, 22.414], [8.757, 1.124, 16.691], [5.904, 10.455, 22.131], [1.556, 7.74, 16.892], [2.129, 3.452, 23.516], [5.91, 6.95, 22.116], [8.61, 3.197, 15.568], [4.179, 1.818, 15.692], [5.116, 0.124, 15.621], [2.253, 3.512, 13.259], [6.9, 2.158, 13.617], [6.853, 7.38, 11.858], [1.172, 0.007, 18.049], [9.126, 0.75, 14.611], [10.292, 5.33, 14.63], [8.971, 9.104, 11.632], [6.085, 3.742, 17.372], [0.3, 3.01, 13.764], [3.286, 7.447, 16.125], [0.226, 8.733, 17.973], [8.948, 2.332, 13.773], [9.978, 1.457, 20.349], [2.095, 8.673, 19.688], [6.175, 3.745, 13.223], [1.431, 4.964, 16.978], [3.73, 3.556, 18.177], [7.559, 4.87, 16.651], [2.109, 0.974, 16.528], [6.462, 0.198, 19.12], [8.03, 4.512, 13.227], [6.048, 3.496, 11.263], [4.003, 0.178, 17.508], [6.81, 0.529, 16.151]]}, "structure_after_r2SCAN": {"cell_angstrom": [10.5, 10.5, 29.0], "elements": "Si Si Si O Si O Si O O O O Si Si Si Si O O Si O Si Si O O Si O Si O O Si O O Si O Si O Si Si O Si Si Si O O O O O O O O Si O O O O Si O O O O O O O O O O O O O O O O O O Hf Hf O O O O O O O O O Hf O O O O O O O O Hf O O O Hf O Hf O O Hf O Hf Hf Hf O O O Hf O O Hf Hf O O Hf O O Hf Hf O O O Hf Hf O O Hf Hf O Hf O O O O Hf Hf O O Hf O O O Ta Ta O O O O O O O O Ta Sc Ta O O Ta O O Ta Sc O O O O O", "tags": "10111100011101110101110110100110100001000111000001010100100100000101011121111211211122212221211122121122112222222211222211212111121121211212122111111111111111111111111111", "positions_angstrom": [[3.384, 5.45, 10.996], [4.583, 10.281, 5.97], [5.539, 7.52, 10.994], [0.62, 0.322, 11.056], [4.661, 10.363, 12.088], [8.594, 3.735, 9.851], [7.96, 3.932, 8.356], [3.571, 0.845, 5.212], [2.392, 4.998, 7.474], [0.592, 2.651, 10.063], [5.799, 6.999, 9.478], [9.094, 5.812, 13.773], [2.43, 1.911, 5.729], [2.148, 9.44, 13.662], [4.915, 2.737, 10.414], [3.14, 9.916, 12.442], [4.439, 0.126, 7.573], [1.595, 1.497, 10.64], [9.932, 1.533, 7.228], [8.456, 7.649, 11.561], [9.484, 2.461, 10.318], [4.554, 6.382, 11.659], [4.771, 2.489, 8.751], [0.104, 9.362, 11.422], [3.771, 3.92, 10.572], [3.667, 1.329, 8.375], [2.971, 6.308, 9.691], [2.744, 3.464, 5.301], [8.448, 7.494, 6.527], [2.543, 8.155, 14.556], [2.084, 10.681, 14.707], [3.612, 7.319, 6.257], [4.076, 5.829, 15.428], [7.721, 10.218, 5.789], [0.664, 5.128, 5.608], [2.115, 6.365, 8.306], [6.062, 6.389, 7.996], [2.511, 3.364, 15.121], [2.249, 4.91, 5.849], [8.604, 1.15, 8.082], [9.87, 1.815, 5.625], [2.75, 0.947, 9.655], [0.43, 8.457, 10.09], [8.812, 6.927, 10.146], [9.361, 3.34, 5.287], [0.924, 1.578, 5.16], [7.606, 2.42, 7.897], [9.434, 7.773, 7.805], [8.337, 8.736, 5.487], [10.064, 7.376, 9.222], [4.711, 6.505, 7.136], [2.319, 2.086, 11.98], [7.852, 10.403, 7.401], [9.208, 2.14, 11.844], [9.651, 4.77, 6.031], [9.295, 4.494, 7.604], [0.608, 6.228, 8.843], [6.132, 10.405, 5.443], [3.072, 6.178, 5.201], [9.329, 6.958, 12.701], [4.128, 8.732, 5.671], [7.008, 7.414, 7.221], [8.808, 6.131, 5.697], [6.715, 4.896, 7.985], [2.352, 7.602, 7.267], [5.144, 9.092, 11.134], [8.712, 0.802, 5.045], [0.796, 9.02, 12.838], [2.51, 1.845, 7.356], [8.983, 1.068, 9.615], [8.173, 6.287, 15.025], [2.282, 5.122, 12.192], [9.181, 1.929, 23.56], [1.0, 5.916, 18.248], [4.782, 0.232, 19.213], [10.222, 5.525, 19.98], [9.933, 7.245, 18.114], [9.151, 3.68, 21.605], [8.466, 2.316, 18.303], [5.385, 10.547, 13.53], [1.496, 8.915, 23.633], [5.199, 8.876, 20.032], [6.306, 4.547, 14.836], [5.073, 5.196, 19.945], [5.305, 5.417, 22.09], [9.184, 8.922, 23.569], [9.148, 10.669, 21.613], [4.558, 7.274, 17.725], [6.425, 3.671, 21.793], [3.935, 1.922, 23.572], [9.154, 7.18, 21.604], [5.393, 2.154, 19.971], [1.181, 7.174, 21.804], [3.073, 3.804, 19.572], [7.868, 4.673, 19.582], [7.423, 6.316, 17.659], [3.936, 8.913, 23.56], [7.895, 7.171, 23.186], [1.183, 3.815, 18.814], [10.561, 5.426, 22.091], [9.628, 4.704, 17.335], [7.919, 8.525, 19.744], [7.889, 3.675, 23.186], [3.902, 7.151, 21.612], [3.745, 7.553, 19.466], [8.524, 6.707, 19.406], [10.561, 8.92, 22.103], [3.895, 10.674, 21.615], [3.896, 3.662, 21.606], [3.934, 5.408, 23.566], [10.561, 1.923, 22.098], [1.494, 1.924, 23.628], [1.491, 5.423, 23.624], [7.892, 10.673, 23.194], [1.577, 10.839, 19.626], [4.4, 3.641, 13.318], [1.173, 3.673, 21.807], [2.646, 10.669, 23.203], [6.745, 8.918, 23.617], [1.174, 10.67, 21.82], [8.467, 10.323, 19.51], [4.583, 3.927, 15.894], [6.74, 5.422, 23.615], [0.393, 2.092, 16.471], [9.181, 5.43, 23.556], [9.684, 3.542, 19.344], [6.158, 3.783, 19.094], [2.941, 1.748, 19.506], [4.835, 1.273, 11.204], [2.644, 7.165, 23.196], [0.517, 3.994, 15.75], [10.548, 9.376, 19.792], [5.304, 1.922, 22.096], [2.535, 5.868, 19.565], [6.742, 1.928, 23.619], [9.225, 10.186, 17.592], [4.885, 8.803, 15.593], [5.312, 8.917, 22.093], [8.892, 1.352, 16.577], [6.42, 10.672, 21.809], [2.006, 7.7, 17.39], [2.645, 3.669, 23.194], [6.427, 7.167, 21.795], [8.788, 3.327, 15.428], [4.481, 1.907, 15.499], [5.338, 0.18, 15.505], [2.45, 3.501, 13.174], [7.108, 2.236, 13.505], [6.905, 7.399, 11.857], [1.448, 0.12, 17.682], [9.35, 0.846, 14.542], [10.478, 5.396, 14.414], [8.978, 9.191, 11.557], [6.432, 3.837, 17.082], [0.514, 3.071, 13.676], [3.587, 7.477, 16.092], [0.343, 8.953, 17.732], [9.158, 2.406, 13.679], [10.462, 1.747, 20.033], [2.824, 9.308, 19.528], [6.396, 3.81, 13.048], [1.728, 5.25, 16.598], [4.105, 3.742, 17.886], [7.833, 5.047, 16.422], [2.336, 1.256, 16.282], [6.698, 0.279, 18.859], [8.249, 4.575, 13.01], [6.171, 3.496, 11.109], [4.272, 0.221, 17.278], [7.034, 0.611, 15.99]]}, "run_times": ["melt and quench of 2 cells with the learned potential PET-MAD, 64 runs (170 atoms): 2,195 to 5,505 s each on 4 vCPUs (AMD EPYC, Intel Xeon).", "r²SCAN relaxation, 126 runs (170 atoms): 146 to 971 s each on 16 vCPUs (AMD EPYC, Intel Xeon).", "HSE06 single point, 4 runs (170 atoms): 446 to 531 s each on 16 vCPUs (AMD EPYC)."]}